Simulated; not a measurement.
{"formula": "VNi6Ir2", "space_group": "C2/m", "property": "plasma frequency and Fermi velocity", "method": {"name": "r²SCAN", "program": "The DFT code and BoltzTraP2 26.3.1", "known_error": "In our tests on 28 metals, its plasma frequencies missed the measured ones by 13% in the median and were mostly too high, most of all in the magnets Fe and FeSn, at 1.7 and 2.6 times the measured."}, "notes": ["BoltzTraP2 interpolated the bands from 4302 irreducible k-points. The sums over the Fermi surface are at 300 K, without spin–orbit coupling. The plasma frequency is Drude's, unscreened. All electrons are taken to have one mean free path λ, which isn't calculated. Correlations that make electrons heavier are left out.", "These are the figures of the magnetic order that is given, and can change much with that order.", "The remaining notes are on the crystal's structure and ground state.", "r²SCAN can give a metal moments that are too large, or that the real one lacks, and can choose the wrong order."], "values": {"plasma_frequency_eV": 3.9, "rms_fermi_velocity_1e5_m_per_s": 2.83, "resistivity_times_mean_free_path_1e-16_ohm_m2": 10.2, "lowest_plasma_frequency_eV": 3.46, "highest_plasma_frequency_eV": 4.27, "resistivity_times_mean_free_path_along_best_axis_1e-16_ohm_m2": 8.86, "resistivity_times_mean_free_path_along_worst_axis_1e-16_ohm_m2": 11.8, "spin_polarisation_of_current_percent": -3}, "structure": {"cell": {"a": 10.9, "b": 3.55, "c": 5.73, "beta": 108.8}, "sites": [["V", "2a", 0, 0, 0], ["Ni", "4i", 0.116, 0, 0.6771], ["Ni", "4i", 0.2246, 0, 0.3335], ["Ni", "4i", 0.3296, 0, 0.9984], ["Ir", "4i", 0.4444, 0, 0.6726]], "relaxed_in": "r²SCAN", "starting_structure": "a calculated one from the Alexandria database"}, "ground_state": {"method": "r²SCAN", "program": "dft", "energy_above_hull_meV_per_atom": 59, "magnetic_order": "ferrimagnetic"}, "notes_on_the_results": {"notes": ["The plasma frequency is 4.27 eV along b, 3.93 at 2° from the normal to the bc plane and 3.46 at 2° from c, with a root mean square of 3.90.", "The resistivity times λ is 8.86 × 10⁻¹⁶ Ω m² along b, 10.5 at 19° from the normal to the bc plane and 11.8 at 19° from c, with a harmonic mean of 10.2.", "The mean plasma frequency is 2.72 eV for the majority spin and 2.79 eV for the minority spin, which add in squares. In these sums the two spins have 0.26 and 0.59 states per eV and atom, with root-mean-square velocities of 3.58 and 2.42 × 10⁵ m/s. With one relaxation time, the current's spin polarisation is 3%, in favour of the minority spin."]}, "run_times": {"this_property": ["r²SCAN single point with band energies, 19 runs (9 atoms, 972 k-points, spin-polarised): from 22 s (bands at 378 k-points) to 1.8 min (bands at 478 k-points) on 16 vCPUs, summing to 14 min.", "BoltzTraP2, band interpolation and Boltzmann transport, 3 runs (9 atoms): from 9 s (16 bands, 218 irreducible k-points) to 23 s (17 bands, 1,513 irreducible k-points) on 4 vCPUs (AMD EPYC), summing to 44 s.", "BoltzTraP2, band interpolation and Boltzmann transport (9 atoms, 17 bands, 4,302 irreducible k-points): 51 s on 32 vCPUs (Intel Xeon).", "Together these used 4.2 vCPU-hours."]}}